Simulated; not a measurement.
{"formula": "AgPtRhO4", "space_group": "Imma", "property": "phonon spectrum", "method": {"name": "harmonic phonons by finite displacements in r²SCAN", "program": "The DFT code for the forces and phonopy 4.13 for the interpolation, with our own scripts for the force constants and sums", "known_error": "In our tests of r²SCAN on insulators without moments, the highest optical frequency at Γ, without any longitudinal shift, was typically 1.3% from the measured one (91 crystals) and the entropy at 298 K 1.2% (62), with nine in ten within about 6 and 4%, but one soft polar mode was 30% too low."}, "notes": ["The force constants are from frozen waves at 5 distinct wavevectors, on a superlattice that is at least 12 Å across.", "The LO–TO splitting is from Born charges and ε∞ found by perturbation theory with r²SCAN.", "The optical frequencies at Γ are without the shift of the longitudinal modes.", "The sums over the modes are given whether or not the crystal survives to each temperature, and leave out anharmonicity and thermal expansion.", "An instability between the calculated wavevectors could be missed, as could a weak one to a uniform strain.", "The Debye temperature is that of a Debye spectrum with the same mean frequency, and can lie far from the usual one, which rests on the sound waves.", "The dispersion's lines are in the reciprocal axes of the conventional cell, and run from Γ up to the wave that doubles the primitive cell. A point with * is interpolated, which is least sure for the lowest branches, and can make a real mode imaginary. At ζ = 0 the longitudinal modes have their shift for that direction.", "Wavevectors q are in the reciprocal axes of the conventional cell.", "The values leave out spin–orbit coupling.", "The remaining notes are on the crystal's structure and ground state.", "r²SCAN puts Cu's and Ag's filled d levels too high, so such a compound's gap is typically 0.8 to 1.5 eV too narrow, and can close."], "values": {"has_imaginary_modes": false, "highest_frequency_cm-1": 631, "optical_frequencies_at_gamma_cm-1": [84, 89, 94, 100, 105, 110, 141, 145, 160, 238, 256, 257, 269, 278, 347, 448, 452, 467, 468, 472, 475, 476, 478, 488, 497, 499, 504, 505, 515, 522, 522, 531, 538, 558, 589, 592, 602, 610, 625], "highest_longitudinal_frequency_at_gamma_cm-1": 631, "frequencies_at_zone_boundary_cm-1": {"q = (1/2, 0, 1/2)": [47, 51, 82, 87, 87, 92, 107, 112, 129, 144, 179, 181, 189, 215, 242, 243, 254, 312, 439, 449, 451, 464, 470, 479, 497, 498, 506, 509, 515, 516, 529, 531, 532, 533, 545, 562, 571, 574, 576, 590, 603, 611], "q = (0, 1/2, 1/2)": [50, 53, 79, 82, 94, 99, 108, 114, 137, 146, 152, 160, 195, 210, 230, 262, 269, 330, 436, 454, 458, 470, 484, 486, 492, 496, 499, 504, 508, 521, 524, 529, 537, 538, 551, 558, 561, 570, 573, 590, 610, 615], "q = (0, 0, 1)": [66, 70, 71, 76, 95, 95, 115, 121, 145, 152, 171, 179, 188, 197, 219, 228, 258, 315, 431, 441, 455, 468, 480, 483, 506, 509, 510, 511, 516, 520, 529, 534, 538, 541, 542, 549, 565, 565, 581, 588, 596, 599], "q = (1/2, 1/2, 0)": [70, 70, 70, 70, 96, 96, 115, 115, 155, 155, 168, 168, 203, 203, 213, 213, 292, 292, 444, 444, 457, 457, 484, 484, 492, 492, 510, 510, 526, 526, 529, 529, 545, 545, 555, 555, 566, 566, 580, 580, 597, 597]}, "dispersion_cm-1": {"(ζ, 0, 0)": {"ζ = 0": [0, 0, 0, 84, 89, 94, 103, 105, 110, 141, 145, 160, 238, 256, 257, 269, 283, 347, 448, 452, 467, 468, 472, 475, 476, 478, 488, 497, 499, 504, 505, 522, 522, 531, 538, 558, 560, 589, 597, 602, 610, 625], "ζ = 1/2*": [50, 59, 78, 82, 88, 92, 113, 117, 124, 144, 149, 196, 197, 220, 237, 240, 271, 296, 437, 440, 453, 463, 482, 493, 496, 497, 498, 509, 514, 521, 521, 524, 528, 534, 552, 562, 572, 573, 581, 587, 598, 607], "ζ = 1": [66, 70, 71, 76, 95, 95, 115, 121, 145, 152, 171, 179, 188, 197, 219, 228, 258, 315, 431, 441, 455, 468, 480, 483, 506, 509, 510, 511, 516, 520, 529, 534, 538, 541, 542, 549, 565, 565, 581, 588, 596, 599]}, "(0, ζ, 0)": {"ζ = 0": [0, 0, 0, 84, 89, 94, 100, 105, 112, 141, 145, 160, 238, 256, 261, 269, 278, 347, 448, 452, 467, 468, 472, 475, 476, 478, 488, 497, 499, 504, 505, 515, 522, 522, 538, 558, 589, 592, 600, 602, 610, 625], "ζ = 1/2*": [53, 59, 73, 79, 96, 97, 108, 122, 136, 144, 150, 158, 173, 240, 242, 253, 260, 327, 443, 444, 458, 478, 478, 480, 492, 503, 504, 505, 508, 514, 523, 527, 534, 543, 548, 550, 555, 581, 581, 591, 607, 610], "ζ = 1": [66, 70, 71, 76, 95, 95, 115, 121, 145, 152, 171, 179, 188, 197, 219, 228, 258, 315, 431, 441, 455, 468, 480, 483, 506, 509, 510, 511, 516, 520, 529, 534, 538, 541, 542, 549, 565, 565, 581, 588, 596, 599]}, "(0, 0, ζ)": {"ζ = 0": [0, 0, 0, 84, 89, 94, 100, 107, 110, 141, 145, 160, 239, 256, 257, 272, 278, 347, 448, 452, 467, 468, 472, 475, 476, 478, 488, 497, 499, 504, 505, 515, 522, 531, 538, 558, 571, 589, 592, 604, 610, 631], "ζ = 1/2*": [41, 44, 81, 82, 91, 91, 108, 110, 113, 150, 150, 155, 230, 232, 241, 255, 263, 330, 441, 442, 451, 478, 482, 483, 490, 497, 498, 499, 508, 512, 513, 521, 526, 536, 544, 561, 571, 580, 590, 596, 598, 617], "ζ = 1": [66, 70, 71, 76, 95, 95, 115, 121, 145, 152, 171, 179, 188, 197, 219, 228, 258, 315, 431, 441, 455, 468, 480, 483, 506, 509, 510, 511, 516, 520, 529, 534, 538, 541, 542, 549, 565, 565, 581, 588, 596, 599]}}, "density_of_states": {"bin_width_cm-1": 40, "percent_of_modes": [1, 7, 11, 8, 4, 6, 5, 2, 1, 0, 2, 9, 18, 14, 11, 3]}, "mean_frequency_cm-1": 365, "mean_frequency_by_element_cm-1": {"Ag": 94, "Pt": 197, "Rh": 258, "O": 501}, "debye_temperature_of_the_mean_frequency_K": 700, "widest_gap_cm-1": 84, "branch_groups": [{"branches": 18, "range_cm-1": [0, 347], "kinetic_energy_percent": {"Ag": 33, "Pt": 30, "Rh": 28}}, {"branches": 24, "range_cm-1": [431, 631], "kinetic_energy_percent": {"O": 93}}], "zero_point_energy_meV_per_atom": 67.8, "vibrational_free_energy_meV_per_atom": {"50 K": 67, "100 K": 65, "200 K": 55, "298 K": 38, "600 K": -50, "1000 K": -221}, "vibrational_entropy_J_per_K_mol_atoms": {"50 K": 2.0, "100 K": 5.9, "200 K": 13.4, "298 K": 20.0, "600 K": 34.9, "1000 K": 47.0}, "isochoric_heat_capacity_J_per_K_mol_atoms": {"50 K": 3.8, "100 K": 7.7, "200 K": 14.5, "298 K": 18.7, "600 K": 23.1, "1000 K": 24.2}, "isochoric_specific_heat_at_298_K_J_per_g_K": 0.279, "mean_on_site_force_constant_N_per_m": {"Ag": 69, "Pt": 624, "Rh": 495, "O": 246}, "rms_displacement_along_one_axis_at_298_K_Å": {"Ag": 0.105, "Pt": 0.062, "Rh": 0.063, "O": 0.077}, "rms_displacement_along_one_axis_at_0_K_Å": {"Ag": 0.043, "Pt": 0.025, "Rh": 0.03, "O": 0.05}, "rms_displacement_by_axis_at_298_K_Å": {"Ag": {"a": 0.11, "b": 0.099, "c": 0.106}, "Pt": {"a": 0.064, "b": 0.058, "c": 0.063}, "Rh": {"a": 0.062, "b": 0.064, "c": 0.064}, "O": {"a": 0.077, "b": 0.076, "c": 0.078}}}, "structure": {"cell": {"a": 6.247, "b": 6.327, "c": 8.885}, "sites": [["Ag", "4e", 0, 0.25, 0.6314], ["Pt", "4a", 0, 0, 0], ["Rh", "4c", 0.25, 0.25, 0.25], ["O", "8h", 0, 0.0425, 0.2275], ["O", "8i", 0.2063, 0.25, 0.02]], "relaxed_in": "r²SCAN", "starting_structure": "a calculated one from the Alexandria database"}, "ground_state": {"method": "r²SCAN", "program": "dft", "energy_above_hull_meV_per_atom": 41, "magnetic_order": "none"}, "notes_on_the_results": {"notes": ["The zone's boundary is listed only where a wave doubles the cell. The softest mode there has 42% of its kinetic energy on Pt, 38% on Ag and 11% on O. Ag moves furthest."]}, "run_times": {"this_property": ["r²SCAN single point, 19 runs (14 atoms, 128 k-points): 14 to 55 s each on 4 vCPUs, summing to 11 min.", "r²SCAN single point, 46 runs (28 atoms, 64 k-points): 12 to 37 s each on 16 vCPUs, summing to 20 min.", "r²SCAN DFPT permittivity and Born charges with their ground state (14 atoms, 5×5×5 k-mesh, further k-points of its own for the field's response): 30 s on 16 vCPUs (Intel Xeon).", "phonopy, phonon spectrum and thermal properties from given force constants (14 atoms): 4 s on 4 vCPUs (AMD EPYC).", "phonopy, phonon density of states from given force constants (14 atoms): 3 s on 4 vCPUs (AMD EPYC).", "phonopy, phonon dispersion from given force constants (14 atoms): 1 s on 4 vCPUs (AMD EPYC).", "Together these used 6.1 vCPU-hours."]}}